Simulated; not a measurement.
{"material": "amorphous Ge₃₃Sb₂₄Se₂₄S₁₉", "family": "selector and phase-change alloys", "design": {"base": "Ge", "second": "Sb", "second_percent": 24, "third": "S", "third_percent": 19, "fourth": "Se", "fourth_percent": 24}, "nominal_atomic_percent": {"Ge": 33.0, "S": 19.0, "Sb": 24.0, "Se": 24.0}, "method": "One cell of this glass, which learned potentials quenched from the melt and DFT then relaxed. One cell's values scatter about the glass's. The melts were cooled under a load, which was chosen to bring six trial glasses near their measured densities. So fast a quench leaves more disorder than a real glass has, and the composition may really crystallise or unmix. VASP then calculated the cells in r²SCAN+rVV10 at one k-point, without spin. A cell counts as relaxed if no force is over 0.15 eV/Å. A learned potential proposes how the ions follow a strain or a field, and directions in which it slides are pinned. That can leave one cell's modulus a fifth too high. The moduli are Voigt's averages, an upper bound. Neighbours are counted within 0.4 Å of the sum of their covalent radii but not across four-membered rings, and their means are over the atoms. The mean bond length averages each kind of bond's median. The formation energy is from the elements' crystals and molecules, whose runs had their own cutoff and k-meshes, with no correction. The electrons' responses are plain r²SCAN's. The spectrum is of independent electrons on a finer mesh, with the empty bands raised by HSE06's shift. Tauc's line is fitted where α is 100,000 to 400,000 per cm. The index is at 1550 nm, from that spectrum alone. The index leaves out the defects' absorption, below the Tauc gap or under 0.25 eV in r²SCAN. A nearly gapless cell's index can be a fifth from the others'.", "check_against_measurements": {"summary": "Against measurements on chalcogenide films and glasses, this method's mean error, and its root-mean-square error in a change, were: density 3% low and 4% (32 cases, and 1 with no value); Young's modulus 14% low and 20% (32 cases); index 7% high and 11% (18 cases); dielectric constant κ 4% high and 24% (8 cases, and 2 with no value); Tauc gap 22% low and 29% (27 cases). Over amorphous materials of all sorts, they were 1% high and 2% for 50 bond lengths, and 1% high and 13% for 53 coordination numbers. Between like materials the Tauc gap did no better than predicting no change. There were too few cases to judge dielectric constant κ. No formation energy or thermal conductivity was compared.", "properties": {"density": {"bar": "met", "least_change_taken_as_resolved": "10%"}, "Young's modulus": {"bar": "missed, with an error in a change of 20%, against a bar of 13% and 44% for predicting no change", "least_change_taken_as_resolved": "22%"}, "refractive index": {"bar": "missed, with an error in a change of 11%, against a bar of 3.5% and 22% for predicting no change", "least_change_taken_as_resolved": "13%"}, "mean bond length": {"bar": "missed, with an error in a change of 2.7% among films, against a bar of 2% and 22% for predicting no change", "least_change_taken_as_resolved": "4%"}, "mean coordination number": {"bar": "missed, with an error in a change of 13% (15% among films), against a bar of 10% and 69% for predicting no change", "least_change_taken_as_resolved": "17%"}}, "failed": {"Tauc gap, between like materials": "an error in a change of 29%, against a bar of 9% and 24% for predicting no change"}}, "atoms_in_the_cell": {"Ge": 33, "S": 19, "Sb": 24, "Se": 24}, "density_g_per_cm3": 4.702, "youngs_modulus_gpa": 27.754, "mean_coordination": 2.94, "mean_bond_length_angstrom": 2.522, "formation_energy_ev_per_atom": -0.095, "bulk_modulus_gpa": 19.809, "shear_modulus_gpa": 10.957, "failures": [], "structure_from_the_learned_potential": {"cubic_cell_side_angstrom": 13.972, "positions_angstrom": {"Ge": [[11.65, 10.137, 11.555], [1.35, 0.903, 10.231], [2.132, 8.298, 4.935], [2.684, 11.114, 12.15], [9.303, 6.409, 13.395], [0.048, 8.819, 11.599], [1.001, 12.563, 9.282], [2.479, 2.923, 11.225], [9.281, 3.658, 8.424], [3.988, 3.844, 9.52], [10.397, 2.06, 1.748], [0.05, 10.85, 6.196], [11.068, 10.5, 4.573], [11.869, 13.409, 11.084], [3.981, 4.859, 5.856], [4.9, 12.496, 5.241], [7.034, 9.63, 0.964], [13.19, 0.335, 0.134], [7.357, 4.415, 5.011], [8.323, 8.712, 12.98], [4.492, 0.263, 12.939], [9.978, 3.702, 6.097], [2.212, 7.105, 13.763], [4.546, 9.661, 0.446], [0.493, 4.438, 11.323], [9.935, 5.845, 1.755], [7.587, 1.869, 8.567], [5.507, 8.863, 4.107], [5.134, 2.091, 8.153], [7.784, 4.625, 1.702], [2.226, 2.176, 1.363], [8.527, 11.589, 6.976], [5.887, 13.936, 10.927]], "S": [[12.751, 12.476, 9.124], [7.22, 5.482, 13.714], [13.438, 1.216, 11.424], [13.203, 9.142, 7.439], [10.62, 7.752, 2.79], [12.196, 12.036, 5.759], [0.871, 6.492, 5.449], [2.835, 4.963, 7.93], [0.017, 2.482, 0.746], [4.482, 10.791, 3.732], [2.046, 10.68, 10.062], [8.363, 2.416, 5.129], [9.282, 5.601, 5.006], [7.233, 8.304, 2.793], [4.829, 10.655, 12.283], [10.819, 0.569, 3.369], [8.898, 11.053, 4.823], [4.497, 7.422, 13.381], [0.851, 10.038, 4.247]], "Sb": [[7.374, 8.542, 10.485], [1.089, 7.131, 7.813], [4.03, 2.861, 13.434], [12.488, 1.157, 7.273], [7.451, 11.818, 10.367], [9.122, 13.581, 8.691], [13.195, 4.752, 13.641], [2.605, 13.928, 2.928], [10.704, 4.548, 12.071], [5.379, 0.984, 2.637], [11.376, 11.143, 1.987], [1.816, 2.031, 4.794], [6.178, 8.433, 6.722], [12.776, 8.6, 1.745], [11.553, 6.624, 10.307], [8.379, 11.992, 1.262], [9.209, 7.95, 6.806], [4.729, 7.534, 10.819], [13.155, 4.6, 8.978], [11.287, 2.444, 9.627], [12.956, 13.476, 2.755], [9.271, 11.236, 12.574], [11.869, 8.046, 5.413], [8.97, 6.236, 9.183]], "Se": [[11.479, 4.149, 2.381], [2.254, 13.324, 12.868], [5.664, 5.119, 10.601], [6.25, 5.166, 6.944], [10.939, 1.105, 13.629], [7.128, 2.002, 10.95], [4.357, 2.286, 5.84], [6.868, 13.494, 4.12], [1.572, 6.682, 11.321], [5.583, 13.1, 0.774], [0.873, 1.982, 8.077], [2.345, 3.871, 3.043], [12.086, 8.124, 13.251], [4.386, 13.959, 9.01], [9.759, 10.048, 8.303], [1.455, 9.56, 13.599], [8.09, 2.28, 1.3], [13.071, 11.824, 12.646], [6.138, 11.081, 7.134], [3.056, 8.808, 7.063], [12.252, 3.31, 5.691], [5.935, 4.754, 3.188], [3.652, 7.478, 3.345], [1.697, 12.336, 6.988]]}}, "structure_relaxed_by_dft": {"cubic_cell_side_angstrom": 14.032, "positions_angstrom": {"Ge": [[11.622, 9.92, 11.667], [1.205, 0.93, 10.146], [2.108, 8.203, 5.078], [2.957, 11.216, 12.271], [9.465, 6.339, 13.459], [0.304, 9.545, 11.462], [1.089, 12.607, 9.256], [2.439, 2.884, 11.201], [9.266, 3.893, 8.653], [3.983, 3.805, 9.515], [10.444, 1.991, 1.92], [14.004, 10.776, 6.285], [11.144, 10.465, 4.54], [11.948, 13.097, 11.016], [3.846, 4.546, 5.755], [4.732, 12.414, 5.112], [7.201, 9.483, 1.063], [13.374, 0.184, 0.622], [7.247, 4.479, 5.047], [8.408, 8.618, 13.076], [4.551, 0.31, 13.086], [9.828, 3.806, 6.269], [2.302, 7.088, 13.698], [4.721, 9.649, 0.475], [0.596, 4.58, 11.275], [9.998, 5.728, 1.777], [7.576, 2.141, 8.881], [5.402, 8.791, 3.984], [5.213, 2.088, 8.19], [7.807, 4.59, 1.678], [2.19, 2.447, 1.16], [8.498, 11.96, 6.74], [6.024, 0.047, 11.126]], "S": [[12.937, 12.225, 9.114], [7.351, 5.426, 13.695], [13.303, 0.95, 11.281], [13.167, 9.051, 7.508], [10.409, 7.715, 2.75], [12.202, 11.995, 5.801], [0.859, 6.404, 5.617], [2.738, 4.762, 7.889], [0.248, 2.331, 13.952], [4.787, 10.81, 3.384], [2.223, 10.759, 10.161], [8.237, 2.474, 5.338], [9.209, 5.627, 5.051], [7.144, 8.017, 2.782], [5.11, 10.772, 12.43], [10.816, 0.757, 3.727], [8.921, 10.827, 4.684], [4.639, 7.373, 13.399], [0.843, 9.956, 4.36]], "Sb": [[7.435, 8.56, 10.58], [1.094, 6.798, 8.054], [4.088, 2.939, 13.344], [12.392, 1.185, 7.319], [7.745, 12.112, 10.413], [9.357, 0.048, 8.857], [13.402, 4.742, 13.659], [2.476, 0.323, 2.866], [10.893, 4.485, 12.131], [5.337, 1.137, 2.769], [11.673, 11.176, 2.027], [1.087, 2.393, 4.363], [5.859, 8.606, 6.651], [12.608, 8.469, 1.801], [11.705, 6.66, 10.408], [8.811, 11.656, 1.515], [9.189, 8.294, 6.752], [4.726, 7.61, 10.884], [13.223, 4.679, 8.933], [11.197, 2.349, 9.797], [13.269, 0.338, 3.42], [9.371, 11.142, 12.727], [11.878, 8.021, 5.568], [9.115, 6.562, 9.146]], "Se": [[11.654, 4.083, 2.292], [2.334, 13.394, 12.888], [5.644, 5.255, 10.462], [6.031, 5.316, 6.848], [11.097, 0.794, 14.026], [7.061, 2.197, 11.241], [4.324, 2.102, 6.021], [6.706, 13.665, 4.299], [1.762, 6.726, 11.264], [5.621, 13.337, 0.896], [0.785, 1.921, 7.963], [1.77, 4.273, 2.622], [12.266, 8.057, 13.293], [4.584, 14.001, 9.162], [9.667, 10.362, 8.274], [1.678, 9.632, 13.626], [8.173, 2.261, 1.316], [13.231, 11.602, 12.628], [6.063, 11.199, 6.984], [3.24, 8.83, 7.084], [12.129, 3.415, 5.908], [5.902, 4.727, 3.125], [3.506, 7.424, 3.359], [1.711, 12.239, 6.976]]}}, "run_times": ["melt and quench on a learned NEP in LAMMPS, and an anneal on PET-MAD-S 1.6, 6 runs (100 atoms): 1,005 to 1,150 s each on 4 vCPUs (AMD EPYC).", "r²SCAN+rVV10 relaxation in VASP, 6 runs (100 atoms): 469 to 4,656 s each on 16 vCPUs (AMD EPYC).", "r²SCAN response to a field in VASP, 4 runs (100 atoms): 1,561 to 2,474 s each on 16 vCPUs (AMD EPYC, Intel Xeon).", "r²SCAN+rVV10 force constants in VASP, 4 runs (100 atoms): 539 to 1,041 s each on 16 vCPUs (AMD EPYC).", "r²SCAN+rVV10 elastic constants in VASP, 6 runs (100 atoms): 729 to 1,023 s each on 16 vCPUs (AMD EPYC, Intel Xeon).", "HSE06 levels in VASP, 4 runs (100 atoms): 172 to 240 s each on 16 vCPUs (AMD EPYC).", "r²SCAN optical spectrum in VASP, 4 runs (100 atoms): 357 to 687 s each on 16 vCPUs (AMD EPYC, Intel Xeon)."]}